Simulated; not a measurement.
{"material": "amorphous SiO₂/largely crystalline HfO₂ with an oxide layer of 75% Mg and 25% Y", "family": "dipole layers between amorphous silica and largely crystalline hafnia", "design": {"dopant": "Mg", "codopant": "Y", "share": 25}, "added_cations_1e14_per_cm2": {"Mg": 5.44, "Y": 1.81}, "method": "Learned potentials made this structure. NEP89 quenched the two films, and PET-MAD relaxed them, and then, with every mass set to 25 u, melted the middle of the stack at 5000 K, held it at 3200 K for 4.5 ps, cooled it to 1400 K in 9 ps and then to 100 K, and relaxed it. r²SCAN at 500 eV (PAW, Γ point, dipole correction) then relaxed it for up to 12 steps, towards 0.12 eV/Å. Atoms tagged 0 stayed where the potentials put them, and those tagged 2 moved as one body. The undoped stacks' and crystalline oxides' values were calculated beforehand in the DFT code, with the same PAW files. A threshold shift is the vacuum step of a blank, which is the same stack with a layer of HfO₂, less this stack's.", "check_against_measurements": "This method missed its check: for six elements, differences between mean shifts were 0.32 V off, where 0.25 was allowed and predicting no change gives 0.44. That supports a large change's direction, and not its size. The other quantities are unchecked. Measured with Y alone, in other stacks: −0.14 V for 0.1 nm of its oxide, and −0.22 V for 0.7 nm (Zheng et al., IEEE Transactions on Electron Devices, 2022).", "limits": "There is no silicon channel, gate metal or fixed charge, and the layer was put at the interface by hand. The potentials have no explicit long-range electrostatics. PET-MAD's energies favour large dipoles more than r²SCAN's do, so it probably exaggerates differences between layers. The slab's free faces can set its gap. The melt's height is fixed by an assumed volume for each oxide, which the added thickness mostly repeats.", "note": "This is one small glass. Its step scatters from glass to glass by 0.6 to 1.2 V, depending on the layer, so only the mean of many is a prediction. A state's shares are as the DFT code divides it among the atoms, and another division would give other shares.", "zero_of_the_shifts": "The blank only adds HfO₂ to HfO₂, which should shift nothing, yet its vacuum step lies 0.26 ± 0.05 V from that of the stack with no layer, for an unknown cause. So the zero of these shifts is unsure by about that much, and those from the blank were mostly more negative than the measured ones.", "threshold_shift_of_all_cells_V": {"mean": -0.3, "standard_error": 0.068, "cells": 128, "mean_from_the_stack_with_no_layer": -0.035}, "r2SCAN": {"vacuum_step_hafnia_less_silica_eV": -2.696, "slab_gap_eV": 2.611, "highest_filled_state_shares": {"O": 0.95, "Si": 0.04, "Hf": 0.0, "Y": 0.0, "Mg": 0.02}, "lowest_empty_state_shares": {"O": 0.4, "Si": 0.0, "Hf": 0.6, "Y": 0.0, "Mg": 0.0}, "threshold_shift_V": 0.92, "largest_force_left_eV_per_angstrom": 0.076, "dopants": {"Mg": {"effective_coordination_number": 3.88, "oxygen_bond_angstrom": 2.013, "share_of_its_oxygens_on_Si": 0.72, "share_of_its_oxygens_on_Hf": 0.44}, "Y": {"effective_coordination_number": 4.81, "oxygen_bond_angstrom": 2.259, "share_of_its_oxygens_on_Si": 0.58, "share_of_its_oxygens_on_Hf": 0.67}}, "Si_O_Si_bridges": 37, "oxygens_on_one_Si": 22, "O_O_bonds": 0}, "structure_from_the_learned_potentials": {"cell_angstrom": [10.5, 10.5, 29.0], "elements": "O O Si O Si Si Si O O O O Si O O O O O O O Si O Si O Si O Si Si O O Si O Si O O O O O Si O O Si O Si Si O O Si O O O O Si Si O O O Si O Si O O O O O O O O Si O Si Si O O O O O Hf O O Hf Hf Hf O O Hf O O O O O Hf O O Hf Hf Hf Hf O O O O O Hf O Hf O O O Hf O O O O O O O Hf Hf Hf Hf Hf O Hf Hf O O O O O O Hf O O Hf O O O Hf O O Hf O O O O O Y Mg O Mg O O Mg O O Mg O O Mg Y Mg", "tags": "10101110010010010110101010010010010000111011101000000100111001110110001011212111111121122221121212111121122121122222111111212111111121111221111111111111111111111", "positions_angstrom": [[3.53, 1.286, 10.105], [4.858, 1.587, 7.735], [3.435, 8.3, 9.915], [4.294, 5.002, 6.813], [2.8, 10.371, 13.675], [2.294, 0.346, 10.605], [5.968, 8.365, 11.308], [9.667, 4.363, 6.218], [8.791, 8.791, 8.361], [2.246, 10.472, 12.158], [9.619, 6.216, 7.881], [8.195, 3.984, 6.839], [3.325, 6.184, 13.422], [8.882, 0.385, 5.267], [7.023, 5.058, 6.482], [0.582, 5.817, 12.092], [2.601, 3.229, 6.002], [9.258, 7.46, 12.57], [7.008, 3.687, 10.83], [2.325, 1.642, 6.103], [3.971, 9.532, 17.776], [7.65, 1.052, 6.112], [5.124, 4.047, 16.445], [9.894, 7.629, 8.618], [1.511, 6.645, 17.107], [5.708, 5.776, 7.07], [1.197, 8.036, 6.342], [7.398, 8.432, 10.646], [0.794, 8.129, 7.939], [0.125, 5.529, 6.787], [4.744, 9.052, 10.5], [8.999, 10.402, 8.367], [2.305, 1.253, 7.706], [4.064, 4.727, 11.42], [0.942, 1.291, 5.36], [7.701, 0.554, 7.664], [5.988, 5.991, 8.658], [3.509, 1.893, 8.612], [9.066, 0.345, 9.922], [6.216, 9.142, 12.71], [3.918, 6.243, 11.926], [0.524, 9.231, 5.489], [10.496, 6.512, 16.385], [1.207, 0.902, 15.972], [0.413, 6.331, 14.808], [8.339, 3.732, 8.435], [6.21, 4.202, 15.206], [3.242, 3.494, 8.622], [4.696, 9.592, 7.179], [5.389, 7.23, 6.409], [7.774, 2.646, 6.06], [4.857, 0.524, 6.477], [4.173, 8.086, 7.086], [8.902, 5.395, 10.62], [3.883, 7.493, 8.58], [3.593, 0.827, 5.494], [8.421, 3.934, 10.062], [10.202, 0.741, 15.372], [9.781, 6.542, 11.364], [1.544, 5.079, 7.447], [6.196, 0.616, 5.579], [9.828, 0.736, 12.297], [2.915, 7.256, 11.082], [10.264, 7.531, 10.179], [0.556, 6.672, 5.721], [9.518, 2.863, 10.605], [5.556, 3.763, 13.785], [10.387, 0.167, 5.846], [2.803, 8.039, 6.226], [2.924, 4.26, 7.217], [9.997, 1.346, 10.826], [10.269, 0.291, 7.457], [5.032, 2.85, 20.524], [8.455, 1.167, 20.91], [6.061, 4.535, 21.91], [10.322, 9.381, 18.944], [1.786, 6.282, 22.887], [5.137, 8.693, 15.222], [7.376, 1.14, 13.409], [1.561, 6.132, 19.107], [0.191, 4.609, 13.648], [7.259, 2.236, 17.331], [8.448, 0.519, 17.329], [8.468, 7.992, 20.95], [9.471, 1.033, 22.664], [7.539, 6.334, 19.251], [7.653, 9.742, 19.432], [6.059, 1.035, 21.917], [8.257, 2.783, 23.011], [3.116, 8.033, 22.848], [6.949, 6.287, 21.291], [3.263, 1.128, 19.113], [7.41, 3.154, 15.559], [1.786, 9.779, 22.89], [3.95, 8.039, 20.947], [6.95, 2.784, 21.292], [1.931, 2.717, 18.815], [8.255, 6.277, 23.007], [7.102, 8.463, 17.465], [10.144, 6.566, 19.194], [6.804, 5.718, 15.156], [1.538, 10.028, 16.855], [9.473, 4.533, 22.652], [0.778, 1.166, 19.393], [6.665, 7.61, 15.71], [3.112, 1.031, 22.838], [0.035, 2.775, 21.948], [6.954, 4.096, 18.357], [6.95, 9.785, 21.295], [8.456, 4.413, 20.863], [2.553, 6.178, 21.014], [8.255, 9.779, 23.017], [0.034, 6.28, 21.951], [0.033, 9.779, 21.96], [6.059, 8.035, 21.918], [0.746, 4.528, 23.724], [4.047, 4.516, 21.071], [4.086, 1.074, 20.994], [5.87, 10.102, 18.05], [8.995, 4.71, 18.782], [6.072, 10.45, 14.356], [9.579, 7.832, 16.709], [9.471, 8.033, 22.66], [8.723, 8.023, 18.806], [3.114, 4.535, 22.836], [2.581, 7.967, 19.274], [4.319, 0.378, 13.63], [2.63, 9.818, 21.014], [1.506, 2.184, 16.942], [6.05, 0.676, 16.323], [5.232, 5.181, 18.079], [5.063, 9.724, 20.282], [0.746, 1.033, 23.733], [9.33, 0.696, 19.106], [5.01, 6.252, 20.257], [2.325, 9.46, 9.76], [8.986, 2.67, 18.496], [1.785, 2.78, 22.885], [0.745, 8.027, 23.732], [6.268, 1.383, 18.876], [2.017, 9.951, 18.848], [0.669, 4.264, 19.164], [3.376, 4.581, 18.905], [2.586, 2.856, 20.992], [2.41, 8.859, 14.201], [0.991, 1.22, 10.265], [3.283, 8.17, 16.259], [1.635, 7.245, 13.308], [4.981, 6.783, 17.032], [9.235, 1.653, 13.942], [7.787, 9.109, 14.778], [1.778, 3.635, 13.719], [9.168, 9.695, 16.058], [5.452, 6.806, 11.621], [9.644, 5.232, 16.903], [5.67, 5.044, 10.256], [9.097, 3.514, 13.39], [2.156, 0.952, 14.684], [7.156, 3.057, 12.754], [8.403, 9.41, 12.272], [3.621, 4.044, 13.305]]}, "structure_after_r2SCAN": {"cell_angstrom": [10.5, 10.5, 29.0], "elements": "O O Si O Si Si Si O O O O Si O O O O O O O Si O Si O Si O Si Si O O Si O Si O O O O O Si O O Si O Si Si O O Si O O O O Si Si O O O Si O Si O O O O O O O O Si O Si Si O O O O O Hf O O Hf Hf Hf O O Hf O O O O O Hf O O Hf Hf Hf Hf O O O O O Hf O Hf O O O Hf O O O O O O O Hf Hf Hf Hf Hf O Hf Hf O O O O O O Hf O O Hf O O O Hf O O Hf O O O O O Y Mg O Mg O O Mg O O Mg O O Mg Y Mg", "tags": "10101110010010010110101010010010010000111011101000000100111001110110001011212111111121122221121212111121122121122222111111212111111121111221111111111111111111111", "positions_angstrom": [[3.567, 1.274, 10.101], [4.858, 1.587, 7.735], [3.475, 8.274, 9.931], [4.294, 5.002, 6.813], [2.874, 10.309, 13.662], [2.339, 0.329, 10.604], [6.021, 8.292, 11.308], [9.667, 4.363, 6.218], [8.791, 8.791, 8.361], [2.303, 10.47, 12.162], [9.619, 6.216, 7.881], [8.195, 3.984, 6.839], [3.377, 6.098, 13.413], [8.882, 0.385, 5.267], [7.023, 5.058, 6.482], [0.64, 5.769, 12.046], [2.601, 3.229, 6.002], [9.326, 7.411, 12.576], [7.049, 3.64, 10.822], [2.325, 1.642, 6.103], [4.001, 9.427, 17.756], [7.65, 1.052, 6.112], [5.081, 3.992, 16.391], [9.894, 7.629, 8.618], [1.548, 6.54, 17.1], [5.708, 5.776, 7.07], [1.197, 8.036, 6.342], [7.447, 8.375, 10.64], [0.794, 8.129, 7.939], [0.125, 5.529, 6.787], [4.795, 9.0, 10.524], [8.999, 10.402, 8.367], [2.305, 1.253, 7.706], [4.095, 4.672, 11.384], [0.942, 1.291, 5.36], [7.701, 0.554, 7.664], [5.988, 5.991, 8.658], [3.509, 1.893, 8.612], [9.084, 0.331, 9.924], [6.281, 9.049, 12.72], [3.966, 6.181, 11.913], [0.524, 9.231, 5.489], [10.549, 6.406, 16.358], [1.264, 0.819, 15.953], [0.475, 6.244, 14.786], [8.339, 3.732, 8.435], [6.194, 4.111, 15.178], [3.242, 3.494, 8.622], [4.696, 9.592, 7.179], [5.389, 7.23, 6.409], [7.774, 2.646, 6.06], [4.857, 0.524, 6.477], [4.173, 8.086, 7.086], [8.936, 5.359, 10.625], [3.883, 7.493, 8.58], [3.593, 0.827, 5.494], [8.457, 3.903, 10.056], [10.271, 0.659, 15.33], [9.829, 6.502, 11.35], [1.544, 5.079, 7.447], [6.196, 0.616, 5.579], [9.897, 0.686, 12.275], [2.965, 7.222, 11.103], [10.276, 7.52, 10.179], [0.556, 6.672, 5.721], [9.566, 2.837, 10.589], [5.573, 3.668, 13.747], [10.387, 0.167, 5.846], [2.803, 8.039, 6.226], [2.924, 4.26, 7.217], [10.042, 1.318, 10.81], [10.269, 0.291, 7.457], [5.068, 2.744, 20.503], [8.492, 1.057, 20.896], [6.095, 4.428, 21.884], [10.37, 9.269, 18.938], [1.82, 6.175, 22.861], [5.202, 8.609, 15.226], [7.451, 1.054, 13.397], [1.597, 6.021, 19.088], [0.232, 4.547, 13.587], [7.318, 2.111, 17.309], [8.532, 0.397, 17.309], [8.506, 7.886, 20.931], [9.506, 0.926, 22.639], [7.576, 6.232, 19.239], [7.7, 9.632, 19.419], [6.094, 0.928, 21.892], [8.292, 2.676, 22.986], [3.15, 7.926, 22.823], [6.983, 6.181, 21.266], [3.307, 1.028, 19.09], [7.382, 3.061, 15.558], [1.821, 9.672, 22.865], [3.982, 7.93, 20.925], [6.984, 2.677, 21.267], [1.973, 2.616, 18.795], [8.29, 6.17, 22.982], [7.134, 8.351, 17.458], [10.185, 6.454, 19.186], [6.808, 5.622, 15.132], [1.565, 9.944, 16.841], [9.507, 4.427, 22.626], [0.822, 1.066, 19.386], [6.724, 7.52, 15.687], [3.146, 0.924, 22.812], [0.069, 2.668, 21.923], [6.984, 3.992, 18.298], [6.984, 9.678, 21.27], [8.486, 4.305, 20.84], [2.584, 6.073, 20.997], [8.289, 9.672, 22.992], [0.068, 6.174, 21.926], [0.068, 9.672, 21.934], [6.093, 7.928, 21.893], [0.781, 4.421, 23.699], [4.078, 4.408, 21.05], [4.121, 0.97, 20.969], [5.909, 9.982, 18.029], [9.04, 4.599, 18.756], [6.152, 10.364, 14.339], [9.628, 7.726, 16.694], [9.506, 7.926, 22.635], [8.772, 7.917, 18.779], [3.148, 4.428, 22.811], [2.619, 7.859, 19.263], [4.4, 0.292, 13.626], [2.667, 9.712, 20.997], [1.536, 2.101, 16.927], [6.12, 0.565, 16.328], [5.255, 5.073, 18.036], [5.099, 9.617, 20.256], [0.78, 0.926, 23.708], [9.38, 0.592, 19.093], [5.044, 6.148, 20.247], [2.366, 9.433, 9.783], [9.028, 2.562, 18.497], [1.82, 2.673, 22.859], [0.779, 7.921, 23.706], [6.341, 1.265, 18.869], [2.056, 9.842, 18.822], [0.699, 4.152, 19.156], [3.4, 4.472, 18.891], [2.622, 2.746, 20.976], [2.486, 8.792, 14.172], [1.036, 1.196, 10.253], [3.344, 8.063, 16.226], [1.702, 7.186, 13.252], [5.026, 6.694, 17.03], [9.315, 1.595, 13.908], [7.849, 9.013, 14.781], [1.791, 3.542, 13.66], [9.262, 9.599, 16.018], [5.498, 6.742, 11.623], [9.686, 5.134, 16.887], [5.691, 4.964, 10.21], [9.132, 3.457, 13.386], [2.253, 0.876, 14.7], [7.195, 2.984, 12.73], [8.47, 9.359, 12.235], [3.64, 3.957, 13.244]]}, "run_times": ["melt and quench of 2 cells with the learned potential PET-MAD, 64 runs (161 atoms): 2,203 to 5,291 s each on 4 vCPUs (AMD EPYC, Intel Xeon).", "r²SCAN relaxation, 128 runs (161 atoms): 107 to 1,640 s each on 16 vCPUs (AMD EPYC, Intel Xeon).", "HSE06 single point, 4 runs (161 atoms): 355 to 599 s each on 16 vCPUs (AMD EPYC)."]}